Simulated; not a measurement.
{"material": "amorphous SiO₂/largely crystalline HfO₂ with an oxide layer of 75% Li and 25% Al", "family": "dipole layers between amorphous silica and largely crystalline hafnia", "design": {"dopant": "Al", "codopant": "Li", "share": 75}, "added_cations_1e14_per_cm2": {"Al": 1.81, "Li": 5.44}, "method": "Learned potentials made this structure. NEP89 quenched the two films, and PET-MAD relaxed them, and then, with every mass set to 25 u, melted the middle of the stack at 5000 K, held it at 3200 K for 4.5 ps, cooled it to 1400 K in 9 ps and then to 100 K, and relaxed it. r²SCAN at 500 eV (PAW, Γ point, dipole correction) then relaxed it for up to 12 steps, towards 0.12 eV/Å. Atoms tagged 0 stayed where the potentials put them, and those tagged 2 moved as one body. The undoped stacks' and crystalline oxides' values were calculated beforehand in the DFT code, with the same PAW files. A threshold shift is the vacuum step of a blank, which is the same stack with a layer of HfO₂, less this stack's.", "check_against_measurements": "This method missed its check: for six elements, differences between mean shifts were 0.32 V off, where 0.25 was allowed and predicting no change gives 0.44. That supports a large change's direction, and not its size. The other quantities are unchecked. Measured with Al alone, in other stacks: +40 mV for each 10¹⁴/cm² (Suarez-Segovia et al., IEEE Electron Device Letters), and +0.12 V for 0.56 nm of its oxide (Zheng et al., IEEE Transactions on Electron Devices, 2022). No measured shift was compared for Li.", "limits": "There is no silicon channel, gate metal or fixed charge, and the layer was put at the interface by hand. The potentials have no explicit long-range electrostatics. PET-MAD's energies favour large dipoles more than r²SCAN's do, so it probably exaggerates differences between layers. The slab's free faces can set its gap. The melt's height is fixed by an assumed volume for each oxide, which the added thickness mostly repeats.", "note": "This is one small glass. Its step scatters from glass to glass by 0.6 to 1.2 V, depending on the layer, so only the mean of many is a prediction. A state's shares are as the DFT code divides it among the atoms, and another division would give other shares.", "zero_of_the_shifts": "The blank only adds HfO₂ to HfO₂, which should shift nothing, yet its vacuum step lies 0.26 ± 0.05 V from that of the stack with no layer, for an unknown cause. So the zero of these shifts is unsure by about that much, and those from the blank were mostly more negative than the measured ones.", "threshold_shift_of_all_cells_V": {"mean": -0.633, "standard_error": 0.081, "cells": 126, "mean_from_the_stack_with_no_layer": -0.372}, "r2SCAN": {"vacuum_step_hafnia_less_silica_eV": -1.121, "slab_gap_eV": 4.135, "highest_filled_state_shares": {"O": 0.93, "Si": 0.04, "Hf": 0.0, "Li": 0.03, "Al": 0.0}, "lowest_empty_state_shares": {"O": 0.4, "Si": 0.0, "Hf": 0.59, "Li": 0.0, "Al": 0.0}, "threshold_shift_V": -0.556, "largest_force_left_eV_per_angstrom": 0.053, "dopants": {"Al": {"effective_coordination_number": 3.41, "oxygen_bond_angstrom": 1.708, "share_of_its_oxygens_on_Si": 0.57, "share_of_its_oxygens_on_Hf": 0.43}, "Li": {"effective_coordination_number": 2.84, "oxygen_bond_angstrom": 1.91, "share_of_its_oxygens_on_Si": 0.69, "share_of_its_oxygens_on_Hf": 0.44}}, "Si_O_Si_bridges": 41, "oxygens_on_one_Si": 14, "O_O_bonds": 0}, "structure_from_the_learned_potentials": {"cell_angstrom": [10.5, 10.5, 28.0], "elements": "O O O O Si O O Si Si Si O O Si O O O O Si Si O O O O O Si Si O Si O O O O O Si Si Si O Si Si Si Si O O O O O O Si O O O O O O O O O O Si Si Si O O Si O O Si O O O Si O O O Hf O O Hf O O O Hf O O Hf O Hf Hf O O O O Hf Hf Hf O O O Hf Hf O O O O O O O Hf Hf Hf Hf O O Hf Hf O O O O Hf O O Hf Hf O Hf O Hf O O O Hf O O O O O O Hf O O O O O Li O Li Li O O O Al O Al Li Li Li O", "tags": "01001011111001110110111010011010100000000111001001101010000100000110111021211212122221222112111221122222221111111222111112112112121212122222121111111111111111", "positions_angstrom": [[6.782, 2.084, 7.566], [10.277, 6.887, 10.327], [2.41, 1.189, 8.364], [6.141, 0.869, 5.326], [3.292, 7.428, 15.949], [6.708, 7.78, 6.595], [8.155, 6.004, 13.211], [10.392, 0.964, 11.554], [10.13, 5.252, 9.81], [7.289, 7.256, 12.693], [1.948, 10.278, 14.74], [4.824, 8.987, 5.447], [7.979, 6.825, 7.013], [4.922, 2.995, 12.332], [4.741, 6.187, 9.799], [0.466, 4.183, 10.605], [10.348, 5.186, 8.248], [2.424, 0.436, 9.797], [8.656, 7.015, 9.917], [9.706, 1.882, 7.969], [1.24, 1.008, 10.684], [7.672, 8.488, 13.695], [8.49, 5.373, 9.98], [5.014, 4.557, 7.763], [5.203, 10.496, 10.794], [10.426, 5.354, 6.633], [1.465, 5.712, 6.181], [0.702, 3.684, 12.155], [2.177, 9.343, 9.399], [2.702, 5.34, 8.459], [0.282, 4.858, 13.116], [10.083, 3.88, 6.076], [10.266, 2.365, 12.36], [9.359, 0.531, 8.803], [7.016, 2.098, 5.953], [4.957, 0.007, 6.055], [5.346, 5.989, 5.505], [6.513, 0.741, 8.423], [1.21, 9.049, 8.087], [5.143, 7.518, 6.114], [9.977, 2.309, 6.422], [7.691, 7.626, 11.091], [10.36, 10.249, 12.585], [2.259, 3.26, 12.26], [9.336, 6.486, 6.137], [7.905, 10.429, 8.442], [3.706, 0.619, 10.71], [2.366, 6.455, 7.332], [0.948, 1.643, 6.087], [5.648, 7.221, 12.777], [6.1, 1.066, 9.938], [7.331, 5.355, 7.202], [7.706, 8.315, 16.518], [8.602, 1.874, 5.613], [3.796, 3.737, 10.154], [1.222, 7.476, 7.877], [6.362, 3.542, 5.553], [3.753, 7.246, 6.978], [2.174, 0.802, 6.767], [3.986, 6.829, 12.837], [5.979, 4.816, 6.483], [10.334, 9.829, 8.362], [5.356, 10.391, 7.652], [4.13, 4.898, 9.08], [1.809, 9.721, 6.739], [1.841, 7.088, 16.574], [3.696, 3.834, 11.773], [3.577, 0.885, 5.947], [9.262, 0.828, 10.392], [3.847, 5.279, 12.478], [7.595, 9.189, 15.172], [8.545, 7.534, 8.333], [7.634, 5.545, 20.847], [9.311, 9.384, 18.638], [2.383, 6.664, 21.144], [2.399, 6.923, 19.068], [8.955, 10.147, 15.205], [9.385, 1.412, 21.145], [5.948, 6.82, 18.96], [7.632, 8.071, 20.655], [7.16, 5.459, 16.181], [4.133, 4.08, 22.244], [4.124, 2.824, 20.661], [5.883, 8.037, 22.607], [2.382, 1.415, 21.145], [9.753, 5.847, 15.578], [5.885, 6.663, 21.139], [4.132, 9.33, 22.242], [2.386, 5.23, 22.674], [7.601, 0.922, 17.164], [0.437, 9.292, 16.632], [0.63, 8.07, 20.658], [7.54, 8.325, 18.534], [2.31, 0.018, 16.671], [5.791, 5.231, 17.532], [5.886, 5.229, 22.667], [0.631, 2.821, 20.662], [9.397, 1.572, 19.044], [4.156, 2.542, 18.5], [5.884, 1.413, 21.144], [9.384, 2.785, 22.615], [2.38, 8.037, 22.613], [5.883, 10.477, 22.67], [2.384, 10.479, 22.671], [4.132, 0.298, 20.851], [7.632, 2.821, 20.659], [3.691, 8.963, 16.389], [9.106, 5.249, 17.264], [7.589, 2.644, 18.513], [0.495, 2.812, 18.466], [4.18, 8.239, 18.5], [3.064, 7.772, 11.975], [9.16, 3.216, 17.258], [0.633, 9.326, 22.242], [7.634, 9.325, 22.24], [9.384, 10.476, 22.672], [3.911, 4.382, 18.025], [4.412, 6.752, 16.956], [7.429, 4.616, 18.584], [0.239, 9.42, 14.334], [3.628, 7.048, 14.432], [7.634, 0.296, 20.853], [0.814, 8.0, 18.318], [5.936, 1.253, 16.148], [9.382, 8.034, 22.61], [9.517, 0.243, 17.241], [9.366, 6.831, 18.677], [7.635, 4.079, 22.24], [5.823, 9.339, 18.476], [9.382, 5.228, 22.669], [3.973, 1.265, 16.795], [0.634, 4.077, 22.246], [0.591, 4.679, 18.009], [5.882, 2.788, 22.612], [2.315, 1.893, 18.969], [0.634, 0.294, 20.852], [0.635, 5.543, 20.853], [2.382, 2.788, 22.617], [9.385, 6.662, 21.14], [4.125, 8.073, 20.657], [2.341, 9.422, 18.472], [4.132, 5.547, 20.852], [6.431, 2.214, 14.517], [0.705, 1.367, 16.986], [1.179, 7.587, 11.861], [5.245, 9.017, 10.318], [7.385, 4.742, 14.527], [2.327, 5.484, 17.797], [5.861, 1.635, 19.121], [5.699, 0.213, 12.358], [0.189, 7.631, 13.576], [9.885, 6.098, 13.895], [5.941, 3.084, 17.145], [5.82, 1.791, 13.003], [5.381, 9.259, 13.519], [5.943, 7.428, 10.079], [3.695, 7.904, 10.205], [6.191, 9.994, 15.128]]}, "structure_after_r2SCAN": {"cell_angstrom": [10.5, 10.5, 28.0], "elements": "O O O O Si O O Si Si Si O O Si O O O O Si Si O O O O O Si Si O Si O O O O O Si Si Si O Si Si Si Si O O O O O O Si O O O O O O O O O O Si Si Si O O Si O O Si O O O Si O O O Hf O O Hf O O O Hf O O Hf O Hf Hf O O O O Hf Hf Hf O O O Hf Hf O O O O O O O Hf Hf Hf Hf O O Hf Hf O O O O Hf O O Hf Hf O Hf O Hf O O O Hf O O O O O O Hf O O O O O Li O Li Li O O O Al O Al Li Li Li O", "tags": "01001011111001110110111010011010100000000111001001101010000100000110111021211212122221222112111221122222221111111222111112112112121212122222121111111111111111", "positions_angstrom": [[6.782, 2.084, 7.566], [10.321, 6.854, 10.313], [2.41, 1.189, 8.364], [6.141, 0.869, 5.326], [3.363, 7.275, 15.876], [6.708, 7.78, 6.595], [8.247, 5.935, 13.125], [10.4, 0.949, 11.553], [10.161, 5.219, 9.81], [7.361, 7.185, 12.637], [2.023, 10.172, 14.691], [4.824, 8.987, 5.447], [7.979, 6.825, 7.013], [4.972, 2.823, 12.238], [4.752, 6.164, 9.814], [0.529, 4.132, 10.547], [10.348, 5.186, 8.248], [2.43, 0.417, 9.789], [8.703, 6.991, 9.897], [9.706, 1.882, 7.969], [1.244, 0.977, 10.678], [7.724, 8.4, 13.648], [8.522, 5.349, 9.985], [5.014, 4.557, 7.763], [5.202, 10.426, 10.761], [10.426, 5.354, 6.633], [1.465, 5.712, 6.181], [0.778, 3.644, 12.101], [2.182, 9.33, 9.389], [2.702, 5.34, 8.459], [0.421, 4.866, 13.026], [10.083, 3.88, 6.076], [10.297, 2.368, 12.336], [9.359, 0.531, 8.803], [7.016, 2.098, 5.953], [4.957, 0.007, 6.055], [5.346, 5.989, 5.505], [6.513, 0.741, 8.423], [1.21, 9.049, 8.087], [5.143, 7.518, 6.114], [9.977, 2.309, 6.422], [7.746, 7.621, 11.055], [10.358, 10.25, 12.599], [2.317, 3.174, 12.22], [9.336, 6.486, 6.137], [7.905, 10.429, 8.442], [3.712, 0.564, 10.706], [2.366, 6.455, 7.332], [0.948, 1.643, 6.087], [5.722, 7.119, 12.688], [6.095, 1.034, 9.942], [7.331, 5.355, 7.202], [7.78, 8.155, 16.452], [8.602, 1.874, 5.613], [3.818, 3.695, 10.111], [1.222, 7.476, 7.877], [6.362, 3.542, 5.553], [3.753, 7.246, 6.978], [2.174, 0.802, 6.767], [4.072, 6.7, 12.764], [5.979, 4.816, 6.483], [10.334, 9.829, 8.362], [5.356, 10.391, 7.652], [4.13, 4.898, 9.08], [1.809, 9.721, 6.739], [1.909, 6.93, 16.493], [3.766, 3.718, 11.731], [3.577, 0.885, 5.947], [9.265, 0.822, 10.395], [3.977, 5.133, 12.474], [7.652, 9.068, 15.138], [8.545, 7.534, 8.333], [7.704, 5.357, 20.774], [9.345, 9.225, 18.587], [2.452, 6.476, 21.071], [2.472, 6.734, 18.989], [8.998, 10.035, 15.17], [9.454, 1.224, 21.072], [6.01, 6.636, 18.893], [7.702, 7.883, 20.582], [7.209, 5.314, 16.109], [4.202, 3.892, 22.171], [4.194, 2.636, 20.588], [5.952, 7.849, 22.534], [2.452, 1.227, 21.072], [9.798, 5.669, 15.49], [5.954, 6.475, 21.066], [4.201, 9.142, 22.169], [2.455, 5.042, 22.601], [7.663, 0.781, 17.109], [0.496, 9.14, 16.564], [0.699, 7.882, 20.585], [7.605, 8.143, 18.472], [2.38, -0.125, 16.629], [5.856, 5.064, 17.46], [5.955, 5.041, 22.595], [0.7, 2.633, 20.59], [9.47, 1.406, 18.975], [4.219, 2.376, 18.437], [5.953, 1.225, 21.071], [9.453, 2.597, 22.543], [2.45, 7.849, 22.54], [5.952, 10.289, 22.598], [2.453, 10.291, 22.599], [4.202, 0.11, 20.779], [7.702, 2.633, 20.587], [3.744, 8.804, 16.335], [9.181, 5.071, 17.194], [7.661, 2.488, 18.45], [0.573, 2.644, 18.399], [4.244, 8.058, 18.437], [3.116, 7.61, 11.904], [9.24, 3.045, 17.193], [0.702, 9.138, 22.17], [7.703, 9.137, 22.168], [9.453, 10.288, 22.599], [3.977, 4.215, 17.966], [4.479, 6.581, 16.874], [7.52, 4.462, 18.505], [0.298, 9.352, 14.307], [3.728, 6.941, 14.356], [7.703, 0.108, 20.781], [0.892, 7.812, 18.237], [6.006, 1.127, 16.092], [9.452, 7.846, 22.537], [9.572, 0.088, 17.201], [9.447, 6.655, 18.598], [7.704, 3.891, 22.168], [5.89, 9.151, 18.426], [9.451, 5.04, 22.597], [4.044, 1.102, 16.734], [0.703, 3.89, 22.174], [0.662, 4.514, 17.939], [5.951, 2.6, 22.539], [2.386, 1.698, 18.891], [0.703, 0.106, 20.78], [0.704, 5.355, 20.781], [2.451, 2.6, 22.544], [9.454, 6.474, 21.068], [4.194, 7.885, 20.585], [2.398, 9.24, 18.414], [4.202, 5.359, 20.78], [6.501, 2.066, 14.45], [0.765, 1.203, 16.926], [1.248, 7.444, 11.848], [5.245, 8.97, 10.22], [7.493, 4.678, 14.447], [2.402, 5.298, 17.71], [5.929, 1.47, 19.043], [5.701, 0.07, 12.332], [0.247, 7.576, 13.534], [9.964, 6.037, 13.837], [6.01, 2.939, 17.082], [5.866, 1.649, 12.954], [5.421, 9.126, 13.517], [5.975, 7.387, 10.108], [3.714, 7.858, 10.146], [6.235, 9.847, 15.111]]}, "run_times": ["melt and quench of 2 cells with the learned potential PET-MAD, 64 runs (158 atoms): 1,994 to 8,509 s each on 4 vCPUs (AMD EPYC, Intel Xeon).", "r²SCAN relaxation, 126 runs (158 atoms): 89 to 1,089 s each on 16 vCPUs (AMD EPYC, Intel Xeon).", "HSE06 single point, 4 runs (158 atoms): 384 to 628 s each on 16 vCPUs (AMD EPYC, Intel Xeon)."]}